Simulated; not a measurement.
{"formula": "SrH2", "space_group": "Pnma", "property": "relaxed structure and ground state", "method": {"name": "r²SCAN", "program": "ABINIT 10.8.3", "in_general": "The crystal is relaxed with density functional theory in ABINIT, a plane-wave PAW code, using r²SCAN, a meta-GGA functional, with spin. DFT starts from a learned potential's guess (PET-MAD or PET-OMat) where that lies near the starting structure, and from the starting structure too where the guess goes far. A few collinear magnetic orders are tried wherever a moment survives, and the relaxation keeps the starting symmetry unless such an order lowers it. All this is at 0 K, for perfectly ordered crystals, without zero-point energy, spin–orbit coupling, a Hubbard U or long-range dispersion forces. ABINIT's PAW files are the JTH set, which was made with PBE."}, "values": {"volume_Å3_per_atom": 14.82, "density_g_per_cm3": 3.35, "formation_energy_eV_per_atom": -0.664, "band_gap_eV": 3.64, "least_direct_gap_eV": 4.36, "magnetic_order": "none"}, "structure": {"cell": {"a": 6.345, "b": 3.842, "c": 7.297}, "sites": [["Sr", "4c", 0.2393, 0.25, 0.1116], ["H", "4c", 0.3549, 0.25, 0.4278], ["H", "4c", 0.473, 0.25, 0.8221]], "relaxed_in": "r²SCAN", "starting_structure": "a measured one, of the deuterated compound, from the Crystallography Open Database", "before_relaxation": {"space_group": "Pnma", "cell": {"a": 6.361, "b": 3.857, "c": 7.303}, "sites": [["Sr", "4c", 0.2393, 0.25, 0.1105], ["H", "4c", 0.37, 0.25, 0.42], ["H", "4c", 0.45, 0.25, 0.83]]}}, "measured": ["Measured at 293 K: a = 6.361 Å, b = 3.857 Å and c = 7.303 Å (European Journal of Solid State and Inorganic Chemistry 33, 453, 1996; COD 4030810). That crystal had deuterium in place of hydrogen. The relaxed volume is 0.7% smaller. In the measured cell, the relaxed fractional coordinates put every atom but H within 0.01 Å of its measured place, and every H within 0.16 Å."], "notes_on_the_results": {"notes": ["Relaxed SrH₂: space group Pnma, 12 atoms in the primitive cell, 14.82 Å³ per atom, 3.35 g/cm³", "Neighbours: Sr has 9 H at 2.42 to 2.80 Å. H1 has 4 Sr (3 at 2.42 and 1 at 2.46 Å). H2 has 5 Sr (1 at 2.58, 2 at 2.69 and 2 at 2.80 Å). The shortest Sr–Sr distance is 3.76 Å.", "DFT ends in this structure both from the starting structure and from a learned potential's guess.", "Formation energy: −0.664 eV per atom, from fcc Sr (space group Fm-3m, ferromagnetic in r²SCAN, unlike the real metal; the moments lower it by about 8 meV per atom) and H₂ molecules.", "Magnetism: no moments survive from a start with parallel spins.", "Band gap (r²SCAN): 3.64 eV, indirect, from Γ to a point near k = (0.46, 0.37, 0). The least direct gap is 4.36 eV, at a point near k = (0, 0, 0.28). Here k is in the reciprocal axes of the conventional cell."]}, "run_times": {"this_calculation": ["ABINIT, r²SCAN single point, 3 runs (12 atoms): from 70 s to 73 s (both of those: 45 k-points, spin-polarised, light settings) on 16 vCPUs (Intel Xeon), summing to 3.6 min.", "The learned potential PET-OMat, finite-difference Hessian to precondition DFT's relaxation, 2 runs (12 atoms): 7 to 8 s each on 4 vCPUs (Intel Xeon).", "ABINIT, r²SCAN relaxation, 2 runs (12 atoms): 2.7 min (45 k-points, 3 steps) and 2.8 min (24 k-points, 4 steps) on 16 vCPUs.", "ABINIT, r²SCAN single point with band energies (12 atoms, 54 k-points, bands at 119 k-points): 1.8 min on 16 vCPUs (Intel Xeon).", "Together these used 2.9 vCPU-hours."]}}